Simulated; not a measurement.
{"material": "Im-3m Nb(100) on Fm-3m LaSb(100)", "family": "joints between two conductors", "design": {"substrate": "LaSb", "film": "Nb", "fit": 1}, "method": "One abrupt interface between two stoichiometric slabs in vacuum, at 0 K, with the film strained to the substrate. Indices are on the axes of each space group's standard setting. Each crystal was relaxed beforehand in r²SCAN+rVV10 in VASP. The learned potential PET-MAD ranked its faces and endings, and with D3 chose the arrangement, and but for magnetic metals and some other magnets set the film's thinning and inner displacements and each slab's far face, which DFT holds as they are. r²SCAN+rVV10 in our DFT code (PAW, 480 eV, dipole correction) relaxed up to 6 Å on each side of the interface, and the same atoms of each slab alone, for up to three pairs of endings. The values are those of the pair with the highest work of separation less the cost of its two cuts, which is the potential's less what the bare slabs gain in DFT.", "check_against_measurements": {"summary": "The works were compared with published values for 30 pairs. The 6 pairs of solid elements, whose values rest on estimated surface energies, were 0.27 J/m² off (root mean square), but the 24 of a metal on a carbide, nitride or boride, mostly measured as liquid drops and then raised by 28% (the median by which the solid metals' calculated surface energies exceed their liquids' measured surface tensions), were 1.3 J/m² too high on average, and their differences hardly beat predicting none (1.15 against 1.26 J/m²). The work functions of 41 faces, nearly all of elements, were 0.31 eV off, and 0.11 eV too low on average. Works between other compounds, and the distance, are unchecked. About a fifth of the library was added after this comparison: most of its magnets, ordered alloys and semimetals, every crystal of over 24 atoms, and those with Pr, Nd or a noble gas.", "properties": {"work of separation": {"bar": "missed, with an error in a change of 1.18 J/m², against a bar of 0.45 and 1.44 for predicting no change", "least_change_taken_as_resolved": "1.45 J/m²"}, "contact potential": {"bar": "missed, with an error in a change of 0.41 eV, against a bar of 0.30 and 0.82 for predicting no change", "least_change_taken_as_resolved": "0.45 eV"}}}, "warnings": ["Nothing tests how far the two crystals would react in time, or whether this interface could be grown. Other faces, endings or oxygen contents can give very different values."], "caution": "Some of these results are doubtful; see the notes after them.", "substrate": {"formula": "LaSb", "space_group": "Fm-3m", "lattice_lengths_A": [6.539, 6.539, 6.539], "face": "(100)", "cells_in_the_ending": 1, "outer_planes_before_relaxing": "LaSb, LaSb at 3.3 Å", "on_the_relaxed_bare_face": "each element's outermost atom lies at a depth of 0.0 Å for Sb and 0.1 Å for La", "bare_work_function_eV": 3.9}, "film": {"formula": "Nb", "space_group": "Im-3m", "lattice_lengths_A": [3.294, 3.294, 3.294], "face": "(100)", "cells_in_the_ending": 1, "outer_planes_before_relaxing": "Nb, Nb at 1.6 Å", "note": "The lattice lengths are the unstrained crystal's, and the bare levels the strained film's.", "bare_work_function_eV": 3.71}, "fit": "2 cells of Nb(100) on 1 of LaSb(100), with [011] along [011], in 21.4 Å² and 22 atoms; the film is strained by −0.8% and −0.8% in the plane and +1.1% along its normal", "values": {"work_of_separation_J_per_m2": 2.47, "shortest_distance_across_A": 3.01, "contact_potential_eV": -0.19}, "standard_errors": {"contact_potential_eV": 0.07}, "definitions": {"work_of_separation_J_per_m2": "The energy to part the interface into two relaxed slabs, with the film still strained.", "shortest_distance_across_A": "The shortest distance between an atom of the substrate and one of the film.", "contact_potential_eV": "The film's work function less the substrate's, on the bare faces that join.", "standard_errors": "Rough allowances for tied endings, a field in a slab, charge in r²SCAN's bands or a semimetal's gap on the k-mesh. They aren't statistical, and leave out the method's own error."}, "search": ["the learned potential PET-MAD, with D3's dispersion, relaxed 32 placings, and has a work of separation of 2.60 J/m² for this one", "LaSb ends, before relaxing and in one cell of its face, in LaSb, LaSb at 3.3 Å"], "other_endings": [], "bonding": "shortest distance across 3.01 Å (Nb–Sb, the film's atom first); contacts within 1.17 times their covalent radii and 0.7 Å of both atoms' shortest: Nb–Sb 18.7 per nm² at 3.01 Å, Nb–La 23.4 per nm² at 3.39–4.01 Å", "structure": {"cell_A": [[4.624, 0.0, 0.0], [0.0, 4.624, 0.0], [0.0, 0.0, 35.84]], "symbols": "La Sb La Sb La Sb La Sb Nb Nb Nb Nb Nb Nb Nb Nb Nb Nb Nb Nb Nb Nb", "substrate_atoms": 8, "positions_from_the_learned_potential_A": [[2.31, 2.33, 7.15], [4.62, 0.01, 6.99], [0.0, 0.01, 10.28], [2.31, 2.32, 10.31], [2.32, 2.32, 13.51], [0.01, 0.0, 13.51], [0.04, 0.0, 16.64], [2.35, 2.31, 17.25], [0.05, 2.31, 28.85], [2.37, 2.32, 27.36], [2.37, 0.01, 25.7], [2.37, 2.32, 24.02], [2.37, 0.01, 22.35], [2.36, 2.32, 20.74], [2.35, 0.01, 19.14], [2.37, 0.0, 28.85], [0.06, 0.01, 27.36], [0.06, 2.32, 25.7], [0.06, 0.01, 24.02], [0.05, 2.32, 22.36], [0.05, 0.01, 20.65], [0.04, 2.33, 19.14]], "relaxed_positions_A": [[2.31, 2.33, 7.15], [4.62, 0.01, 6.99], [0.0, 0.01, 10.28], [2.31, 2.32, 10.31], [2.32, 2.32, 13.53], [0.01, 0.01, 13.51], [0.03, 0.01, 16.71], [2.34, 2.32, 17.26], [0.05, 2.31, 28.93], [2.36, 2.32, 27.44], [2.37, 0.01, 25.77], [2.37, 2.32, 24.1], [2.36, 0.01, 22.43], [2.35, 2.32, 20.86], [2.34, 0.01, 19.19], [2.36, 0.0, 28.93], [0.05, 0.0, 27.44], [0.05, 2.32, 25.77], [0.05, 0.01, 24.1], [0.05, 2.32, 22.43], [0.04, 0.01, 20.73], [0.03, 2.32, 19.19]], "largest_force_eV_per_A": 0.028}, "notes_on_the_results": {"warnings": ["LaSb has few states at its Fermi level, which its faces, strain or doping can therefore move, and it's calculated without spin–orbit coupling. On this k-mesh its slab shows a gap of 0.13 eV, within which that level is unsure, and the standard errors allow half of it."]}, "run_times": ["structure search with the learned potential PET-MAD and D3 (22 atoms): 59 s on 16 vCPUs (AMD EPYC).", "r²SCAN+rVV10 relaxation of a slab in our DFT code, 3 runs (8 to 22 atoms): 16 to 42 s each on 16 vCPUs (AMD EPYC).", "r²SCAN+rVV10 single point of a slab in our DFT code, 3 runs (8 to 22 atoms): 18 to 94 s each on 16 vCPUs (AMD EPYC)."]}